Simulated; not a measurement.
{"formula": "Sn3Ir2Te3", "space_group": "R-3", "property": "relaxed structure and formation energy", "method": {"name": "r²SCAN+rVV10", "program": "our DFT code", "known_error": "On compounds with a large volume per atom in our tests, it missed measured formation enthalpies by 0.06 eV per atom and volumes by 1.7% on average. Its competing phases and elements may have used any of our builds. Put on one zero, their energies agreed within 0.13 meV per atom in nine of ten, but about one magnetic run in fifty ended in another state."}, "notes": ["A learned potential took the relaxation's first steps, and DFT finished it. No distortion of lower symmetry was looked for, except any that an order of spins or orbitals brings, so the crystal may be unstable against one.", "The values with spin–orbit coupling rest on a further run, with no atom moved. All the others leave it out. In our tests on six compounds, our DFT code and VASP differed by 0.01 eV per atom on average in the coupling's effect on the formation energy.", "The hull is built from a list of measured and predicted phases of these elements, in the same method. Most of those were relaxed by a learned potential and then loosely by DFT, which in a few left the potential's cell as it was.", "In our tests the cohesive energies of 22 transition metals missed by 0.4 eV per atom on average, and a compound carries its elements' errors in proportion.", "A label such as Sn1 counts that element's sites, in the structure's order.", "Our list of phases has no other structure of this formula, so none was compared.", "Without spin–orbit coupling, a narrow gap in r²SCAN+rVV10 of a compound of Sb, Te, Hg or Tl can be too wide as well as too narrow."], "values": {"formation_energy_eV_per_atom": -0.453, "energy_above_hull_meV_per_atom": 0, "cohesive_energy_eV_per_atom": 4.59, "band_gap_eV": 0.79, "gap_is_direct": true, "least_direct_gap_eV": 0.79, "density_g_per_cm3": 9.08, "volume_Å3_per_atom": 25.68, "magnetic_order": "none", "formation_energy_with_spin_orbit_eV_per_atom": -0.437, "band_gap_with_spin_orbit_eV": 0.79, "least_direct_gap_with_spin_orbit_eV": 0.79, "dimensions_of_bonding": 3, "is_polar": false, "nearest_neighbours_Å": {"Sn–Ir": 2.59, "Ir–Te": 2.65}, "neighbours": {"Sn1": "2 Ir at 2.59 and 2.61 Å (130° apart) and 3 Te (1 at 2.90, 1 at 3.09 and 1 at 3.50 Å) [SnTe₃, with angles of 85, 87 and 154°; 2 more Te at 3.67 to 3.77 Å]", "Sn2": "2 Ir at 2.59 and 2.61 Å (130° apart) and 3 Te (1 at 2.90, 1 at 3.08 and 1 at 3.51 Å) [SnTe₃, with angles of 84, 88 and 155°; 1 more Te at 3.67 Å]", "Ir1": "3 Sn at 2.61 Å and 3 Te at 2.65 Å", "Ir2": "3 Sn (2 at 2.59 and 1 at 2.61 Å) and 3 Te (1 at 2.65 and 2 at 2.68 Å)", "Te1": "2 Ir at 2.65 and 2.68 Å and 3 Sn (1 at 2.90, 1 at 3.08 and 1 at 3.50 Å)", "Te2": "2 Ir at 2.65 and 2.68 Å and 3 Sn (1 at 2.90, 1 at 3.09 and 1 at 3.51 Å)"}, "shortest_distances_of_other_pairs_Å": {"Sn–Sn": 3.57}, "lowest_mixture_of_other_formulas": [{"formula": "SnIrTe", "space_group": "P2_1/c", "share_of_atoms": 0.75, "formation_energy_eV_per_atom": -0.411, "structure_is_from": "Alexandria"}, {"formula": "SnTe", "space_group": "Fm-3m", "share_of_atoms": 0.25, "formation_energy_eV_per_atom": -0.283, "structure_is_from": "the Materials Project"}], "energy_above_that_mixture_meV_per_atom": -74}, "structure": {"cell": {"a": 13.238, "c": 16.242}, "sites": [["Sn", "18f", 0.0017, 0.1644, 0.3393], ["Sn", "18f", 0.0555, 0.7854, 0.9449], ["Ir", "6c", 0, 0, 0.2499], ["Ir", "18f", 0.0008, 0.5003, 0.7517], ["Te", "18f", 0.0163, 0.1797, 0.834], ["Te", "18f", 0.053, 0.6016, 0.1016]], "relaxed_in": "r²SCAN+rVV10", "before_relaxation": {"source": "a calculated one from the Materials Project", "space_group": "R-3", "cell": {"a": 13.393, "c": 16.431}, "sites": [["Sn", "18f", 0.0013, 0.164, 0.3387], ["Sn", "18f", 0.0552, 0.7845, 0.9451], ["Ir", "6c", 0, 0, 0.2489], ["Ir", "18f", 0.0004, 0.5003, 0.752], ["Te", "18f", 0.0157, 0.1796, 0.8342], ["Te", "18f", 0.0529, 0.6017, 0.1018]]}}, "notes_on_the_results": {"notes": ["Through its 3 Te, each Sn shares an edge with 1 Sn, and corners with 4 Sn (Sn–Te–Sn 65 to 96°) and 6 Ir. Through its 3 Te, each Ir shares corners with 9 Sn and 3 Ir (Ir–Te–Ir 122°).", "The formation energy is relative to grey Sn, fcc Ir and trigonal Te.", "The relaxed crystal is itself among the listed phases, one from the Materials Project, and the Materials Project or the COD lists a sample in its space group.", "No moments survive from a start with parallel spins.", "The band gap is direct, at Γ."]}, "run_times": {"relaxation_and_ground_state": ["The learned potential PET-MAD, first guess at the structure, which DFT may not use (32 atoms): 9 s on 4 vCPUs (Intel Xeon).", "Our DFT code, r²SCAN+rVV10 single point, 4 runs (32 atoms): from 12 s (3×3×3 k-mesh) to 26 s (3×3×3 k-mesh, spin-polarised) on 16 vCPUs (AMD EPYC), summing to 75 s.", "Our DFT code, r²SCAN+rVV10 relaxation (32 atoms, 3×3×3 k-mesh, 6 steps): 25 s on 16 vCPUs (AMD EPYC).", "Our DFT code, r²SCAN+rVV10 single point with band energies, 2 runs (32 atoms, 32 k-points): 17 s (bands at 3 k-points) and 30 s (bands at 26 k-points) on 16 vCPUs (AMD EPYC).", "Our DFT code, r²SCAN+rVV10+SOC single point with band energies (32 atoms, 3×3×3 k-mesh, bands at 8 k-points): 69 s on 16 vCPUs (AMD EPYC).", "Together these used 58 vCPU-minutes."]}}